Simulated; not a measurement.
{"formula": "Rb2KHTe", "space_group": "P4/mmm", "property": "band gap", "method": {"name": "HSE06, without phonons or spin–orbit coupling, but for the values that name the coupling", "program": "dft", "known_error": "In our tests on 150 semiconductors to which it gave 1 to 4 eV, HSE06 missed the measured gap by 0.3 eV on average, and was up to about 1 eV too narrow in ionic ones."}, "notes": ["The change that spin–orbit coupling makes to the gap is from HSE06 made self-consistent with it.", "In our tests on 16 gaps under 4 eV, HSE06 with the coupling was 0.2 eV narrower than measured on average, and it can be 1 eV narrower in an ionic crystal."], "structure": {"cell": {"a": 5.505, "c": 5.4}, "sites": [["Rb", "2e", 0, 0.5, 0.5], ["K", "1a", 0, 0, 0], ["H", "1b", 0, 0, 0.5], ["Te", "1c", 0.5, 0.5, 0]], "relaxed_in": "r²SCAN+rVV10", "starting_structure": "a calculated one from the Alexandria database"}, "values": {"band_gap_eV": 3.26, "gap_type": "indirect", "valence_top_at": "Γ", "conduction_bottom_at": "A", "least_direct_gap_eV": 3.55, "least_direct_gap_at": "Γ", "band_gap_with_spin_orbit_eV": 3.05, "least_direct_gap_with_spin_orbit_eV": 3.34}, "ground_state": {"method": "r²SCAN+rVV10", "program": "dft", "energy_above_hull_meV_per_atom": 8, "band_gap_eV": 2.87, "band_gap_with_spin_orbit_eV": 2.68, "magnetic_order": "none"}, "run_times": {"this_property": ["HSE06 single point with band energies, 2 runs (5 atoms): 8 s (54 k-points, bands at 4 k-points) and 11 s (3×3×3 k-mesh, bands at 1 k-point) on 16 vCPUs (Intel Xeon).", "HSE06+SOC single point with band energies (5 atoms, 3×3×3 k-mesh, bands at 1 k-point): 27 s on 16 vCPUs (Intel Xeon).", "Together these used 12 vCPU-minutes."]}}